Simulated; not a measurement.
{"formula": "Mg2TiSnO6", "space_group": "R3", "property": "Seebeck coefficient against doping and temperature", "of": {"carriers": "electrons"}, "method": {"name": "Boltzmann equation at a constant relaxation time, on HSE06's bands with spin–orbit coupling, as our own script fitted them to its levels and r²SCAN's", "program": "The DFT code and BoltzTraP2 26.3.1", "known_error": "In our only tests with gaps over 1 eV in r²SCAN, on three oxides and TiCoSb, whose gaps reach 2.2 eV, it fell short of all 14 measured coefficients, typically by a third."}, "notes": ["BoltzTraP2 interpolated the bands from 262 k-points that symmetry leaves distinct, and misses further points near the edges by about 3 meV.", "Each mass is that of one parabolic band with as many electrons and the same conductivity or Seebeck coefficient.", "The values without an axis are for grains of all orientations side by side.", "While one sign of carrier conducts, the coefficient depends on how the relaxation time changes with energy, and not on its length. The second set of values has scattering in proportion to the density of states, which in doped crystals missed measurements by more, nearly always falling short, and sometimes had the wrong sign.", "Doping only moves the Fermi level in the static crystal's bands, which is crude at 10²¹ per cm³. Phonon drag and polarons are left out, and whether the crystal can be so doped or so heated isn't calculated.", "The remaining notes are on the crystal's structure and ground state.", "In a wide-gap oxide of Ti, V, Nb, Ta, Mo or W, the gap in r²SCAN is typically 0 to 15% below the measured edge of absorption, by our tests."], "caution": "Some of these results are doubtful; see the notes after them.", "values": {"net_doping_per_cm3": [1e+18, 1e+19, 1e+20, 1e+21], "seebeck_coefficient_microvolt_per_K": {"300 K": [-640, -443, -250, -93], "600 K": [-732, -534, -338, -153], "900 K": [-776, -578, -380, -187]}, "seebeck_coefficient_with_scattering_by_density_of_states_microvolt_per_K": {"300 K": [-579, -382, -192, -40], "600 K": [-669, -470, -274, -94], "900 K": [-720, -522, -324, -134]}, "seebeck_coefficient_by_axis_microvolt_per_K": {"a": {"300 K": [-642, -444, -251, -95], "600 K": [-734, -536, -340, -155], "900 K": [-777, -579, -381, -187]}, "c": {"300 K": [-638, -440, -247, -89], "600 K": [-728, -530, -334, -150], "900 K": [-776, -577, -379, -187]}}, "conductivity_over_relaxation_time_1e18_per_ohm_m_s": {"300 K": [0.018, 0.18, 1.8, 15], "600 K": [0.014, 0.14, 1.4, 12], "900 K": [0.011, 0.11, 1.1, 9.8]}, "conductivity_over_relaxation_time_by_axis_1e18_per_ohm_m_s": {"a": {"300 K": [0.018, 0.18, 1.7, 15], "600 K": [0.014, 0.14, 1.4, 12], "900 K": [0.011, 0.11, 1.1, 9.8]}, "c": {"300 K": [0.019, 0.19, 1.9, 15], "600 K": [0.015, 0.15, 1.4, 12], "900 K": [0.011, 0.11, 1.1, 9.7]}}, "fermi_level_above_the_conduction_band_bottom_eV": {"300 K": [-0.13, -0.07, 0.0, 0.1], "600 K": [-0.32, -0.2, -0.08, 0.06], "900 K": [-0.54, -0.36, -0.18, 0.02]}, "conductivity_mass_in_electron_masses": {"300 K": [1.5, 1.6, 1.6, 1.9], "600 K": [2.0, 2.0, 2.0, 2.3], "900 K": [2.5, 2.6, 2.6, 2.9]}, "seebeck_mass_in_electron_masses": {"300 K": [3.1, 3.1, 3.1, 3.3], "600 K": [3.2, 3.2, 3.2, 3.1], "900 K": [3.0, 3.0, 3.0, 2.9]}, "highest_power_factor_over_relaxation_time_1e10_W_per_m_K2_s": {"300 K": 15, "600 K": 29, "900 K": 34}, "doping_at_that_power_factor_per_cm3": {"300 K": 4e+20, "600 K": 8e+20, "900 K": 1e+21}, "seebeck_coefficient_at_that_power_factor_microvolt_per_K": {"300 K": -140, "600 K": -170, "900 K": -187}, "gap_of_these_bands_eV": 4.88}, "structure": {"cell": {"a": 5.155, "c": 13.848}, "sites": [["Mg", "3a", 0, 0, 0], ["Mg", "3a", 0, 0, 0.4967], ["Ti", "3a", 0, 0, 0.209], ["Sn", "3a", 0, 0, 0.7086], ["O", "9b", 0.0378, 0.3447, 0.2716], ["O", "9b", 0.042, 0.6754, 0.7741]], "relaxed_in": "r²SCAN", "starting_structure": "a calculated one from the Alexandria database"}, "ground_state": {"method": "r²SCAN", "program": "dft", "energy_above_hull_meV_per_atom": 30, "magnetic_order": "none"}, "notes_on_the_results": {"notes": ["The bands are r²SCAN's, corrected by a fit to HSE06's own levels at 47 k-points. Near the edges the fit misses a point that is left out of it by about 4 meV, on average.", "The bands have a gap of 4.88 eV, against a gap of 3.69 eV in r²SCAN with spin–orbit coupling.", "Within 0.3 eV of their bottom, the conduction bands have minima at the zone-boundary point k = (0, 0.5, 1) (3 valleys) and at the zone-boundary point k = (0, 0, 1.5) (one valley, 0.27 eV higher). Here k is in the reciprocal axes of the conventional cell. Valleys with a barrier of under 15 meV between them count as one.", "The highest power factor is sought among the dopings of 10¹⁷ to 10²¹ per cm³ that give the coefficient the carriers' own sign, and leave the Fermi level within 0.5 eV of the gap. At 900 K it is still rising at one of those limits."]}, "run_times": {"this_property": ["r²SCAN+SOC single point with band energies, 5 runs (10 atoms, 98 k-points): from 7 s (bands at 18 k-points) to 46 s (bands at 112 k-points) on 16 vCPUs, summing to 1.8 min.", "Gaussian-process model of a hybrid's correction to the bands, 3 runs: 2 to 4 s each on 4 vCPUs (AMD EPYC), summing to 8 s.", "HSE06+SOC single point with band energies, 2 runs (10 atoms, 50 k-points, light settings): 2.3 min (bands at 16 k-points) and 3.0 min (bands at 21 k-points) on 16 vCPUs (Intel Xeon).", "BoltzTraP2, band interpolation and Boltzmann transport (10 atoms, 20 bands, 262 irreducible k-points): 12 s on 4 vCPUs (AMD EPYC).", "BoltzTraP2, band interpolation and search for valleys (10 atoms, 20 bands, 262 irreducible k-points): 5 s on 4 vCPUs (AMD EPYC).", "Together these used 1.9 vCPU-hours."]}}